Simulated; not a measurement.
{"formula": "Sr2MgIr2", "space_group": "Immm", "property": "Bader charges", "method": {"name": "r²SCAN, with Bader's analysis of the density", "program": "our DFT code", "known_error": "In our tests on over 100 crystals, our DFT code's and VASP's mean charges of an element differed by 0.01 e in the median, and by about 0.3 e at most, in perchlorates, where our DFT code's match a calculation with all the electrons."}, "notes": ["A Bader charge is not an oxidation state: in a salt it's usually smaller, and in an alloy it also counts how the atoms share the space.", "Our own script averages the atoms' charges, and gives any maximum of the density on a bond between two like atoms of a non-metal or metalloid to those atoms.", "Electrons between the atoms, as in an electride, count as an atom's unless the density has a maximum there.", "The values leave out spin–orbit coupling.", "The remaining notes are on the crystal's structure and ground state.", "The magnetic orders were compared without spin–orbit coupling, which is strong on Ir, and can change which is lowest."], "caution": "The crystal's structure or ground state is in some doubt; see the notes after the results.", "structure": {"cell": {"a": 4.482, "b": 5.587, "c": 9.57}, "sites": [["Sr", "4i", 0, 0, 0.3017], ["Mg", "2b", 0, 0.5, 0.5], ["Ir", "4g", 0, 0.2714, 0]], "relaxed_in": "r²SCAN", "starting_structure": "a calculated one from the Alexandria database"}, "values": {"mean_charges_e": {"Sr": 1.28, "Mg": 1.36, "Ir": -1.96}, "mean_basin_volumes_Å3": {"Sr": 19.6, "Mg": 9.0, "Ir": 35.8}}, "ground_state": {"method": "r²SCAN", "program": "our DFT code", "energy_above_hull_meV_per_atom": 46, "magnetic_order": "ferromagnetic", "kind_of_order_is_decided_in_this_method": false}, "notes_on_the_results": {"notes": ["The remaining notes are on the crystal's structure and ground state.", "The magnetic order is undecided, since the lowest states are too close to rank with confidence. DFT often gives a metal weak moments that the real one lacks, so this one's may not be real.", "Spin–orbit coupling takes the ground state's largest spin moment from 0.33 to 0.22 μB."]}, "run_times": {"this_property": ["Our DFT code, r²SCAN single point with Bader charges (5 atoms, 960 k-points, spin-polarised): 19 s on 16 vCPUs (AMD EPYC)."]}}